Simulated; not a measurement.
{"formula": "Hf2Pd2AlSb", "space_group": "I-42d", "property": "point defect", "of": {"defect": "Sn on Sb's site"}, "method": {"name": "HSE06 supercell at one k-point, with the atoms held where r²SCAN left them after a search in PBEsol, and corrected for its size", "program": "VASP 6.6.1, with our DFT code for the band gap and the permittivities, and pydefect 0.10.1 for the correction"}, "notes": ["Charges from +1 to −1 were calculated, in a supercell of 60 atoms whose images lie 11.7 Å apart. There, at one mean-value k-point, away from Γ, VASP relaxed eight defect structures with PBEsol, and then, with r²SCAN, the best at each charge that the defect held. A relaxation stops, often at its first step in the second functional, once it is predicted to gain under 4 meV more in the first or 8 meV in the second, and that gain is counted. One that runs out of steps may have up to 50 meV left. The size correction (after Kumagai and Oba) uses a static permittivity of 22 to 23 by axis.", "This method can miss carriers that trap themselves on low-spin Co in its oxides, so it may miss one on Pd here, and a shallow level may in truth be deep.", "Only the nearest neighbours are listed, so longer bonds may be left out.", "A shallow level's depth isn't the hybrid's own, since the model takes its mass and permittivity from the study in r²SCAN.", "The remaining notes are on the crystal's structure and ground state.", "In an intermetallic compound, boride, carbide or silicide of a transition metal, the gap in r²SCAN can be too wide as well as too narrow."], "caution": "Some of these results are doubtful; see the notes after them.", "values": {"host_band_gap_eV": 0.69, "stable_charges": [0, -1], "transition_levels": [{"charges": "0/-1", "above_valence_band_eV": 0.05, "below_conduction_band_eV": 0.64, "kind": "shallow acceptor"}]}, "structure": {"cell": {"a": 6.245, "c": 12.492}, "sites": [["Hf", "8c", 0, 0, 0.2449], ["Pd", "8d", 0.2425, 0.25, 0.125], ["Al", "4a", 0, 0, 0], ["Sb", "4b", 0, 0, 0.5]], "relaxed_in": "r²SCAN", "starting_structure": "a calculated one from the Open Quantum Materials Database"}, "ground_state": {"method": "r²SCAN", "program": "our DFT code", "energy_above_hull_meV_per_atom": 0, "magnetic_order": "none"}, "notes_on_the_results": {"notes": ["VASP then ran HSE06 on two of the defect's structures and on the perfect cell, with the atoms held. Those are the states that were stable in r²SCAN or might become so, and the hybrid hasn't tested any other charge. The valence-band top is the perfect cell's highest level, moved by r²SCAN's step from its k-point to the true top, and the gap of 0.7 eV is HSE06's by our DFT code. These values leave out spin–orbit coupling, which narrows the ground state's gap by 0.02 eV.", "As the Fermi level rises through the gap, the defect's charge goes from 0 to −1. (0/−1) is shallow: no deeper state of its hole was found, and a hydrogen-like model with a calculated band mass of 1.7 free-electron masses binds it by roughly 0.047 eV. No positive state was found to be stable in the gap.", "Counting from the valence-band top, the study from r²SCAN's energies, in the same gap, has (0/−1) shallow, about 0.047 eV from the valence-band top by a hydrogen-like model.", "At a charge of −1, it has 4 Pd at 2.75 Å and 6 Hf at 3.10 to 3.17 Å, where Sb had 4 Pd at 2.73 Å and 6 Hf at 3.12 to 3.19 Å.", "In HSE06 some of the charge is in a band at a charge of 0, so that state is left out.", "These further numbers aren't settled. A state at a charge of 0 isn't counted, since some of the charge is in a band. If it is counted, then by HSE06's own states, at 0 and −1, (0/−1) lies 0.05 eV above the valence-band top. The energy of so spread a hole depends on the cell. At its one k-point, the perfect crystal's highest filled level lies 0.16 eV below the valence-band top, and the hole gains up to 0.11 eV by exchange with itself."], "on_the_method": {"known_error": "Only two deep acceptors' levels were checked, which were 0.06 and 0.13 eV deeper than measured."}}, "run_times": {"this_property": ["Our DFT code, r²SCAN single point (12 atoms, 36 k-points): 18 s on 4 vCPUs (Intel Xeon).", "Our DFT code, HSE06 single point with band energies (12 atoms, 75 k-points, bands at 5 k-points): 4.8 min on 16 vCPUs (Intel Xeon).", "Our DFT code, r²SCAN single point with band energies (12 atoms, 75 k-points, bands at 4 k-points): 27 s on 4 vCPUs (Intel Xeon).", "Our DFT code, r²SCAN DFPT Γ-point phonons, permittivity and Born charges with their ground state (12 atoms, 147 k-points, further k-points of its own for the field's response): 4.9 min on 16 vCPUs (Intel Xeon).", "pydefect, finite-size charge corrections, 8 runs: 2 s each on 4 vCPUs (Intel Xeon), summing to 16 s.", "Its runs, timed or not, include those on the perfect crystal, and the semilocal search for the defect's structures."]}}